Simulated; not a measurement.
{"step": "Ir(C2H4)2(acac)* → Ir(C2H4)2* + acac*", "covered_by": "acac*, 4 in the cell, or 2.5 a nm²", "abbreviations": {"acac": "acetylacetonate, C5H7O2"}, "face": "Ir(111)", "about": "Part of a network of reactions for the thermal atomic layer deposition of Ir on itself. The slab was cut from the crystal at rev-vdW-DF2's lattice (a = 3.859 Å), and is 11.1 Å thick, with its lowest 67% of atoms held. In rev-vdW-DF2's tests of this slab with Cl, CO and an adatom, a finer k-mesh than the energies' moved an energy of adsorption by up to 0.02 eV (1.0%), a wider cell (where the site was the same) by 0.05 eV (2.3%), and more held layers by 0.06 eV (2.9%), where the percentages are of those energies' mean size.", "method": "Plane-wave PAW DFT in our DFT code. rev-vdW-DF2 made the structures and vibrations, from starts that learned potentials proposed, and r²SCAN+rVV10, optB88-vdW and RPBE are single points on those structures. optB88-vdW is close kin to rev-vdW-DF2, so their agreement shows little. RPBE has no dispersion, so it binds large fragments too weakly, to the slab and to each other. A star marks what is adsorbed. Energies are electronic, with no zero-point energy unless they say so. PET-MAD ran with D3 dispersion. The slab is Ir150, with its lowest 100 atoms held, in a cell of 1.61 nm² by 30 Å, with a dipole correction. Its k-mesh is 2×2 shifted for structures and 3×3 shifted for energies, which are extrapolated from a Gaussian smearing of 0.2 eV. Each energy had a search for lower electronic states. rev-vdW-DF2's also tested for a magnet, and the other methods have spin only where it found one. In a bond or a structure the slab's atoms are marked (s) and the layer's (l), and z is from the slab's highest atom under the layer alone. Atoms count as bonded within 1.22 times the sum of their covalent radii plus 0.1 Å, and hollows of different stacking aren't told apart. Wavenumbers are with the slab held still, so by the reduced mass the stretch of a bond to one of its atoms is too low, by up to about half where that atom is much the lighter. The layer is held still too, so the stretch of a heavy atom's bond to one of its light atoms can be several times too low. The layer's copies are spectators, and whatever the equation names is added to them. Every structure has that same count, which stay whole on the slab but are arranged anew, and its energy is taken against the layer alone, as its own search arranged it, which needn't be the lowest way. What is added can squeeze the spectators into the rest of a small cell, which can cost more than on a wide face at this coverage. Only a metal atom that is added, bare or in a complex, may bond to spectators, and not if one of its ligands is their like. Any other bond to one counts as another species, and so as another step. Whether such a layer would form, or last at a process's temperature, isn't tested here. Each reactant and product is at its lowest found, in a cell of its own with the whole layer. But Ir(C2H4)2(acac)* was sought by landing the free molecule, so a lower form may lie behind a barrier. A path may pass through such a form, and the values still count from the given one.", "the_layer_alone_in_rev-vdW-DF2": {"copies_by_their_bonds": {"C to 1 Ir (×2); O to 1 Ir (×2)": 3, "C to 1 Ir; O to 1 Ir (×2)": 1}}, "search": "The learned potential PET-MAD began 32 scans, tried tops in 176 further arrangements of the spectators, and refined the lowest. Another search began from a low pose of Ir(C2H4)2(acac)* that DFT had relaxed. DFT tried only the lowest few paths, and a lower one may exist. Moves between sites, of the spectators too, are taken to be faster than the step.", "known_errors": ["Against 15 barriers of small molecules on Ru, Rh, Ir and NiAl, derived from measurements (three are those of functionals that match molecular beams, one of them RPBE), the mean absolute error was 0.41 eV (46% of the mean size) in rev-vdW-DF2, 0.50 (55%) in r²SCAN+rVV10, 0.35 (39%) in optB88-vdW and 0.16 (18%) in RPBE. On average rev-vdW-DF2 put the 7 from the gas 0.56 eV (77%) too low, the 5 splittings on the surface 0.29 eV (31%) too low and the 3 recombinations 0.28 eV (22%) too high. In rev-vdW-DF2, 29 differences between them of over 0.2 eV (0.87 on average) were 58% off, and 86% had the right sign. So rev-vdW-DF2 missed our pass mark (0.2 eV and 25%, with differences under 50% off and 85% right in sign). RPBE met it. Trends between faces are barely tested. No measured case had a halogen, a precursor or a large ligand, or was on Mo or a silicide.", "In all 26 whole reactions that were checked against tabulated enthalpies (of metal halides, carbonyls and RuO₄), all four methods put the way from the gaseous precursor to the film too far uphill, by a mean 1.6 to 1.9 eV a molecule (47% to 57% of the mean size). Their spread doesn't show this error, and how it's shared among the steps is unknown.", "That check is of clean faces. Among spectators only two values were checked, water's binding among O on Ru and CO's barrier to burning among O on Rh (with 0.44 of a layer, against the measured 0.5), and the mean absolute error was 0.18 eV (20% of the mean size) in rev-vdW-DF2, 0.33 (37%) in r²SCAN+rVV10, 0.18 (21%) in optB88-vdW and 0.27 (30%) in RPBE. These are too few for a pass.", "A lower arrangement may exist. A fragment that is no step's reactant has seldom had such a start.", "Of 161 random states and tops on covered faces, a search twice as long from another seed found one lower by over 0.1 eV for 29 (18%), by 1.12 eV at most, and only a higher one for 25. It found one for 1 of the 2 that had none.", "In 14 random cases with no spin in the narrower cells, VASP's r²SCAN+rVV10 gave the saddles' heights over their two ends within 0.008 eV of this program's on average (1.0% of their mean size), and 0.04 eV at worst."], "top_above_the_reactants_eV": {"covered": {"r²SCAN+rVV10": 1.12, "optB88-vdW": 1.5, "RPBE": 4.17}, "clean": {"rev-vdW-DF2": 0.44, "r²SCAN+rVV10": 0.47, "optB88-vdW": 0.46, "RPBE": 0.32}}, "top_above_the_free_molecule_eV": {"covered": {"r²SCAN+rVV10": 0.03, "optB88-vdW": 0.33, "RPBE": 4.7, "signs": "too near zero to tell"}, "clean": {"rev-vdW-DF2": -2.04, "r²SCAN+rVV10": -2.59, "optB88-vdW": -2.02, "RPBE": 0.65}}, "rise_of_the_top_from_the_clean_face_eV": {"r²SCAN+rVV10": 2.62, "optB88-vdW": 2.35, "RPBE": 4.06, "signs": "agree"}, "rates": {"about": "By transition-state theory, at kT/h over the highest in free energy of the top and the two sides, with no tunnelling, diffusion or count of equivalent paths. Where two fragments meet, a constant is per site, and is to be multiplied by both coverages. The adsorbate's atoms vibrate harmonically on a rigid slab, with imaginary modes and those under 50 cm⁻¹ raised to that, which understates the entropy of what is loosely bound. They leave out the layer's own vibrations and the entropy of its arrangements. The products apart have no energy here, so no rise to them is counted.", "°C": [200, 300, 400], "forward": {"rev-vdW-DF2_zero_point_change_to_the_top_eV": -0.04, "rev-vdW-DF2_prefactor_over_the_top_at_300_°C_per_s": "3.7e+09", "log10_rate_constant_per_s": {"rev-vdW-DF2": [-5.5, -2.9, -1.1], "r²SCAN+rVV10": [-1.9, 0.0, 1.4], "optB88-vdW": [-5.9, -3.3, -1.4], "RPBE": [-34.4, -26.8, -21.4], "range": [32.5, 26.8, 22.8], "range_without_RPBE": [4.0, 3.3, 2.8]}}, "from_the_gas": {"about": "Of an ideal gas that is trapped at every collision, and then either leaves or takes this step, on 15 sites a nm². It assumes a free way to where the path begins, which may be a ready hole in the layer, so the real chance may be orders of magnitude lower.", "collisions_per_site_and_s_at_10_Pa": [4300.0, 3900.0, 3600.0], "log10_chance_per_collision_if_the_way_in_is_free": {"rev-vdW-DF2": [-14.8, -13.7, -12.9], "r²SCAN+rVV10": [-9.2, -9.1, -9.0], "optB88-vdW": [-12.4, -11.8, -11.2], "RPBE": [-59.0, -50.2, -44.0], "range": [49.8, 41.1, 35.0], "range_without_RPBE": [5.6, 4.6, 3.9]}}}, "in_rev-vdW-DF2": {"apart": {"Ir(C2H4)2(acac)*": "it lies clear of the slab"}, "along_the_path": {"before": {"eV_against_the_top_on_the_structures_mesh": -0.07, "parting_Ir1–C18_Å": 2.24, "bonded": "Ir to 3 Ir; O to 1 Ir; C to 1 Ir"}, "top": {"eV_against_the_top_on_the_structures_mesh": 0.0, "parting_Ir1–C18_Å": 2.5, "bonded": "Ir to 2 Ir; O to 1 Ir; C to 1 Ir"}, "after": {"eV_against_the_top_on_the_structures_mesh": -0.47, "parting_Ir1–C18_Å": 3.57, "bonded": "Ir to 3 Ir; O to 1 Ir; C to 1 Ir"}}, "at_the_top": {"bonds_to_the_slab_Å": {"Ir1–Ir(s)": [2.56, 2.79], "O19–Ir(s)": [2.06], "C20–Ir(s)": [2.11]}, "own_bonds_Å": {"Ir1–C2": 2.16, "Ir1–C5": 2.12, "C2–C5": 1.42, "Ir1–C8": 2.13, "Ir1–C11": 2.19, "C8–C11": 1.42, "Ir1–C18": 2.5, "C14–C18": 1.52, "C18–O19": 1.31, "C18–C20": 1.51, "C20–H21": 1.15, "C20–C22": 1.52, "C22–C23": 1.5, "C22–O27": 1.24}, "bader_charge_e": -0.41, "bader_charges_e": {"Ir1": 0.35, "C2": -0.09, "C5": -0.09, "C8": -0.12, "C11": -0.12, "C14": 0.04, "C18": 0.66, "O19": -1.0, "C20": -0.15, "C22": 0.92, "C23": -0.05, "O27": -1.13}, "work_function_eV": {"the_layer_alone": 3.68, "with_it": 3.37}, "wavenumbers_cm-1": "47i 46 71 93 118 131 138 158 182 185 219 239 251 260 262 275 283 307 333 345 385 400 408 430 476 512 524 555 594 625 736 757 785 815 821 861 890 908 935 940 947 963 971 981 992 1021 1028 1138 1157 1175 1177 1189 1196 1202 1245 1306 1337 1394 1404 1413 1420 1438 1444 1476 1493 1599 2367 2820 2961 2981 2989 3007 3030 3042 3048 3058 3079 3113 3114 3134 3151", "to_the_nearest_spectators_Å": ["O27–H(l) 1.93", "H10–O(l) 1.96", "H6–O(l) 2.18"], "structure_Å": "Ir1 0.00 0.00 2.21; C2 -0.38 -1.75 3.42; H3 -0.81 -1.51 4.40; H4 -0.94 -2.48 2.83; C5 1.01 -1.55 3.25; H6 1.60 -2.13 2.54; H7 1.59 -1.17 4.10; C8 1.39 1.20 3.29; H9 2.30 0.62 3.42; H10 1.55 2.16 2.81; C11 0.28 0.99 4.14; H12 -0.42 1.80 4.35; H13 0.34 0.26 4.96; C14 -2.78 0.03 4.16; H15 -3.83 0.35 4.28; H16 -2.70 -1.01 4.49; H17 -2.16 0.67 4.79; C18 -2.45 0.14 2.68; O19 -2.99 -0.85 2.01; C20 -2.58 1.51 2.05; H21 -3.72 1.56 1.90; C22 -2.30 2.71 2.94; C23 -1.05 3.52 2.83; H24 -0.78 3.89 3.82; H25 -1.27 4.41 2.19; H26 -0.23 2.97 2.36; O27 -3.13 3.06 3.78; Ir(s) -0.51 -0.96 -0.11; Ir(s) 0.84 1.41 -0.05; Ir(s) -3.19 -0.90 -0.04; Ir(s) -1.86 1.48 0.07; H(l) -4.85 2.27 4.18; O(l) 2.15 3.87 2.05; O(l) 0.56 -3.98 2.02"}}, "notes": ["Ir(C2H4)2(acac)* is bound differently on the clean face (Ir to 3 Ir; C to 1 Ir (×2); O to 1 Ir), so the two faces' values are of unlike states.", "In RPBE the reactant lies above the free molecule at this structure, so barriers and rates from that state mean little there."], "doubts": ["Some of these results are doubtful; see the notes after them."], "notes_on_the_results": {"doubts": ["On PET-MAD 23 of 112 starts of Ir(C2H4)2(acac)* on the clean face broke up, so it may split as it lands. Its state is only the lowest that stayed whole."]}, "run_times": ["a search for a fragment's layers with the learned potential PET-MAD (276 atoms): 7,503 s on 16 vCPUs (AMD EPYC).", "anneals by molecular dynamics, and relaxations with a learned potential, and not DFT (206 atoms): 128 s on one shared H100.", "relaxations with a learned potential, and not DFT (206 atoms): 2 s on one shared H100.", "rev-vdW-DF2 relaxation of a slab in our DFT code, 4 runs (206 atoms): 404 to 790 s each on 16 vCPUs (AMD EPYC, Intel Xeon).", "rev-vdW-DF2 single point on a slab in our DFT code, with a search for lower electronic states, 3 runs (206 to 233 atoms): 948 to 1,358 s each on 32 vCPUs (AMD EPYC, Intel Xeon).", "a search for a fragment's poses with the learned potential PET-MAD (177 atoms): 3,212 s on 16 vCPUs (AMD EPYC).", "a search for a step's saddles with the learned potential PET-MAD, 4 runs (177 to 233 atoms): 5,108 to 11,681 s each on 16 vCPUs (AMD EPYC, Intel Xeon).", "a search for a fragment's poses among spectators with the learned potential PET-MAD (233 atoms): 3,795 s on 16 vCPUs (Intel Xeon).", "rev-vdW-DF2 search for a saddle and its ends in our DFT code, with the learned potential PET-MAD choosing the steps, 3 runs (233 atoms): 2,592 to 5,739 s each on 32 vCPUs (AMD EPYC, Intel Xeon).", "r²SCAN+rVV10 single point on a slab in our DFT code, with a search for lower electronic states, 2 runs (206 to 233 atoms): 535 to 624 s each on 32 vCPUs (AMD EPYC).", "optB88-vdW single point on a slab in our DFT code, with a search for lower electronic states, 2 runs (206 to 233 atoms): 200 to 234 s each on 32 vCPUs (AMD EPYC).", "RPBE single point on a slab in our DFT code, with a search for lower electronic states, 2 runs (206 to 233 atoms): 141 to 182 s each on 32 vCPUs (AMD EPYC, Intel Xeon).", "rev-vdW-DF2 single point on a slab in our DFT code, with a search for lower electronic states (206 atoms): 206 s on 16 vCPUs (Intel Xeon).", "rev-vdW-DF2 force constants of an adsorbate by finite differences in our DFT code, 5 runs (233 atoms): 1,617 to 5,047 s each on 16 vCPUs (AMD EPYC, Intel Xeon)."]}